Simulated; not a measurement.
{"material": "Pb on ZnTe(110)", "family": "semiconductors under one contact", "design": {"semiconductor": "ZnTe", "face": "(110)", "contact": "Pb"}, "name": "Pb on ZnTe(110)", "semiconductor": "ZnTe", "semiconductor_face": "(110)", "contact": "Pb", "contact_structure": "fcc", "contact_space_group": "Fm-3m", "spin": "none, so any magnetic order is left out", "terminating_element": null, "segregated_element": null, "method": "Periodic cells of alternating semiconductor and contact, each with two interfaces and its own orientation of the contact, which takes the strain. The learned potential PET-MAD chose each cell's endings and arrangement. Our DFT code then relaxed all but the semiconductor's middle in r²SCAN (PAW, 480 eV). A barrier joins r²SCAN's Fermi level to the bulk's HSE06 band edges through the electrostatic potential in that middle, with spin–orbit coupling in the valence edge. It and the interface energy are means of the cell's two interfaces. The interface energy is against the bulk semiconductor and the strained contact, whose strain energy is the learned potential's, at the chemical potentials given, which are in the middle of any range that is left free, and against the pure element for any added atoms. That with no reservoir has each cell at the potentials that favour it least, of those that the two crystals allow. A relaxation has settled once its forces are under 0.12 eV/Å and the next step promises under 0.03 eV, or once they are under 0.35 eV/Å and two steps have gained under 0.03 eV.", "check_against_measurements": {"summary": "The calculated electron barriers were compared with 84 published values, for cleanly laid metals and a few silicides on 16 semiconductors, and their difference between two semiconductors under one contact was 0.42 eV off (root mean square), or 0.38 eV without two partly finished cases. Diamond, SiC, GaN and ZnO were then set aside, as their barriers had been 0.6 to 1.2 eV off in separate checks of changing the contact, and on the other eleven it was 0.30 eV off, against 0.58 eV for predicting none, with barriers that were 0.16 eV too low on average, and nearly 0.4 eV on ZnS, ZnTe and CdTe. The difference between two contacts on one III–V crystal was worse than predicting none, and so was that between two nitrides or other such compounds on Si or Ge. On Ge, counting a later comparison, six of the seven contacts that were calculated under 0.35 eV measure 0.49 to 0.60. The ordered alloys, InAs, GaSb, AlSb, AlP, BP, BAs, BeTe, CdSe, the polar faces of CdS, compound contacts on any of these but Si and Ge, hole barriers, interface energies and the effect of changing the face are unchecked.", "properties": {"electron barrier": {"bar": "missed, with an error in a change of 0.42 eV, against a bar of 0.40 and 1.50 for predicting no change, once two partly finished cases are counted", "least_change_taken_as_resolved": "0.45 eV"}}, "failed": {"a barrier's change between two contacts on one III–V crystal": "an error in a change of 0.22 eV, against a bar of 0.40 and 0.17 for predicting no change", "a barrier's change between two nitrides or other such compounds on Si or Ge": "an error in a change of 0.36 eV, against a bar of 0.40 and 0.26 for predicting no change"}}, "notes": ["every interface is clean and at 0 K; the search lets the outer 3 to 4 Å of each crystal mix, which for a reactive metal can take up most or all of the contact, as that may be only 11 Å thick", "the search is short and can miss the lowest arrangement, and the barriers have no image lowering or band bending", "the k-mesh is shifted to leave out the zone's centre, so states at a band's very edge aren't sampled; a negative barrier means that the Fermi level lies in the band, and its size is rough", "VASP supplied the band edges' small steps from the k-mesh to the true extrema, and the spin–orbit shift"], "caution": "Some of these results are doubtful; see the notes after them.", "electron_barrier_eV": 1.18, "hole_barrier_eV": 0.78, "hse06_band_gap_eV": 1.96, "interface_energy_J_per_m2": 0.25, "interface_energy_with_no_reservoir_J_per_m2": 0.6, "values_are": "means over the cells", "cells_without_a_result": 0, "barrier_standard_error_eV": 0.1, "barrier_standard_error_is": "from the 0.14 eV by which such a contact's cells usually scatter", "chemical_potentials_against_the_elements_eV": {"Zn": -0.57, "Te": -0.57, "Pb": 0.0}, "cells": [{"contact_face": "(110)", "contact_strains_percent": [-0.1, -0.1], "area_angstrom2": 52.9, "formula": "Pb25Te28Zn24", "electron_barrier_eV": 1.11, "hole_barrier_eV": 0.85, "interface_energy_J_per_m2": 0.26, "k_mesh": [4, 4, 1], "largest_force_eV_per_angstrom": 0.089, "relaxation_settled": true, "thickest_mixed_layer_angstrom": 0.0, "contact_atoms": 25, "contact_atoms_over_3.6_angstrom_from_the_semiconductors": 19, "structure_from_the_learned_potential": {"lattice_angstrom": [[0.0, 6.115, 0.0], [-8.647, 0.0, 0.0], [-2.434, 0.806, 45.299]], "species": ["Pb", "Pb", "Pb", "Pb", "Pb", "Pb", "Te", "Te", "Zn", "Te", "Te", "Zn", "Te", "Te", "Zn", "Zn", "Zn", "Te", "Zn", "Te", "Te", "Te", "Zn", "Zn", "Te", "Te", "Zn", "Zn", "Te", "Te", "Zn", "Zn", "Te", "Te", "Zn", "Zn", "Te", "Te", "Zn", "Zn", "Te", "Te", "Zn", "Zn", "Te", "Zn", "Te", "Zn", "Zn", "Zn", "Te", "Te", "Te", "Zn", "Te", "Zn", "Te", "Te", "Pb", "Pb", "Pb", "Pb", "Pb", "Pb", "Pb", "Pb", "Pb", "Pb", "Pb", "Pb", "Pb", "Pb", "Pb", "Pb", "Pb", "Pb", "Pb"], "cartesian_positions_angstrom": [[-2.698, 1.384, -17.876], [0.032, 3.783, -17.983], [-5.611, 5.658, -17.793], [0.274, 0.691, -16.548], [-6.381, 2.819, -14.662], [-2.248, 2.834, -14.634], [-4.31, 5.06, -14.379], [-8.628, 4.739, -14.11], [-4.329, 6.085, -11.922], [-6.48, 1.535, -11.874], [-2.172, 1.525, -11.859], [0.002, 6.124, -11.821], [-4.327, 4.586, -9.757], [-0.001, 4.581, -9.706], [-6.482, 3.071, -9.699], [-2.167, 3.073, -9.696], [-4.325, 6.104, -7.565], [-6.483, 1.523, -7.569], [0.0, 6.121, -7.544], [-2.167, 1.522, -7.568], [-4.324, 4.586, -5.405], [0.0, 4.586, -5.405], [-2.162, 3.057, -5.405], [-6.486, 3.057, -5.405], [-2.162, 1.529, -3.243], [-6.486, 1.529, -3.243], [0.0, 0.0, -3.243], [-4.324, 0.0, -3.243], [0.0, 4.586, -1.081], [-4.324, 4.586, -1.081], [-6.486, 3.057, -1.081], [-2.162, 3.057, -1.081], [-6.486, 1.529, 1.081], [-2.162, 1.529, 1.081], [-4.324, 0.0, 1.081], [0.0, 0.0, 1.081], [-4.324, 4.586, 3.243], [0.0, 4.586, 3.243], [-2.162, 3.057, 3.243], [-6.486, 3.057, 3.243], [-2.162, 1.529, 5.405], [-6.486, 1.529, 5.405], [0.0, 0.0, 5.405], [-4.324, 0.0, 5.405], [-4.323, 4.578, 7.565], [-6.484, 3.053, 7.557], [0.001, 4.578, 7.57], [-2.159, 3.055, 7.557], [-4.318, 6.12, 9.699], [-0.001, 6.126, 9.702], [-6.484, 1.519, 9.726], [-2.161, 1.522, 9.726], [-4.309, 4.574, 11.858], [-6.479, 3.056, 11.855], [-0.006, 4.587, 11.875], [-2.154, 3.018, 11.884], [-6.528, 1.853, 14.23], [-2.141, 1.803, 14.255], [-4.33, 5.9, 14.634], [-0.009, 5.848, 14.66], [-2.389, 4.096, 17.004], [-5.221, 2.424, 17.266], [-5.23, 5.446, 18.622], [-2.276, 1.126, 18.508], [-8.153, 3.308, 18.659], [-5.305, 2.296, 20.571], [-2.453, 4.259, 20.347], [-8.138, 0.226, 20.24], [-5.288, 5.362, 22.196], [-2.35, 1.213, 21.972], [-8.18, 3.299, 22.16], [-5.327, 2.294, 24.032], [-2.383, 4.367, 23.923], [-8.13, 0.249, 23.894], [-5.298, 5.268, 25.792], [-2.386, 1.305, 25.46], [-8.233, 3.358, 25.919]]}, "structure_relaxed_in_r2scan": {"lattice_angstrom": [[0.0, 6.115, 0.0], [-8.647, 0.0, 0.0], [-2.488, 0.704, 45.216]], "species": ["Pb", "Pb", "Pb", "Pb", "Pb", "Pb", "Te", "Te", "Zn", "Te", "Te", "Zn", "Te", "Te", "Zn", "Zn", "Zn", "Te", "Zn", "Te", "Te", "Te", "Zn", "Zn", "Te", "Te", "Zn", "Zn", "Te", "Te", "Zn", "Zn", "Te", "Te", "Zn", "Zn", "Te", "Te", "Zn", "Zn", "Te", "Te", "Zn", "Zn", "Te", "Zn", "Te", "Zn", "Zn", "Zn", "Te", "Te", "Te", "Zn", "Te", "Zn", "Te", "Te", "Pb", "Pb", "Pb", "Pb", "Pb", "Pb", "Pb", "Pb", "Pb", "Pb", "Pb", "Pb", "Pb", "Pb", "Pb", "Pb", "Pb", "Pb", "Pb"], "cartesian_positions_angstrom": [[-2.753, 1.447, -18.016], [-0.037, 3.748, -18.056], [-5.637, 5.621, -17.701], [0.142, 0.703, -16.501], [-6.31, 2.829, -14.7], [-2.279, 2.8, -14.646], [-4.284, 5.112, -14.377], [-8.628, 4.675, -14.09], [-4.322, 6.104, -11.918], [-6.475, 1.544, -11.887], [-2.148, 1.518, -11.842], [0.021, 6.103, -11.847], [-4.318, 4.579, -9.752], [0.012, 4.582, -9.696], [-6.477, 3.062, -9.724], [-2.151, 3.069, -9.71], [-4.321, 6.106, -7.58], [-6.476, 1.526, -7.567], [0.005, 6.127, -7.554], [-2.162, 1.525, -7.56], [-4.324, 4.586, -5.405], [0.0, 4.586, -5.405], [-2.162, 3.057, -5.405], [-6.486, 3.057, -5.405], [-2.162, 1.529, -3.243], [-6.486, 1.529, -3.243], [0.0, 0.0, -3.243], [-4.324, 0.0, -3.243], [0.0, 4.586, -1.081], [-4.324, 4.586, -1.081], [-6.486, 3.057, -1.081], [-2.162, 3.057, -1.081], [-6.486, 1.529, 1.081], [-2.162, 1.529, 1.081], [-4.324, 0.0, 1.081], [0.0, 0.0, 1.081], [-4.324, 4.586, 3.243], [0.0, 4.586, 3.243], [-2.162, 3.057, 3.243], [-6.486, 3.057, 3.243], [-2.162, 1.529, 5.405], [-6.486, 1.529, 5.405], [0.0, 0.0, 5.405], [-4.324, 0.0, 5.405], [-4.327, 4.58, 7.559], [-6.487, 3.052, 7.572], [0.002, 4.581, 7.566], [-2.162, 3.061, 7.566], [-4.324, 6.112, 9.715], [-0.007, 6.12, 9.722], [-6.488, 1.516, 9.732], [-2.166, 1.516, 9.713], [-4.313, 4.571, 11.855], [-6.489, 3.064, 11.874], [-0.022, 4.583, 11.872], [-2.164, 2.996, 11.894], [-6.577, 1.88, 14.254], [-2.181, 1.779, 14.238], [-4.397, 5.902, 14.646], [-0.03, 5.848, 14.676], [-2.338, 4.199, 17.138], [-5.099, 2.441, 17.246], [-5.222, 5.441, 18.661], [-2.226, 1.244, 18.662], [-8.092, 3.412, 18.614], [-5.298, 2.323, 20.454], [-2.35, 4.33, 20.336], [-8.117, 0.251, 20.4], [-5.198, 5.371, 22.253], [-2.361, 1.257, 22.101], [-8.121, 3.335, 22.103], [-5.301, 2.3, 23.869], [-2.297, 4.299, 23.752], [-8.161, 0.264, 23.882], [-5.49, 5.206, 25.744], [-2.45, 1.296, 25.526], [-8.285, 3.218, 25.889]]}}, {"contact_face": "(100)", "contact_strains_percent": [6.0, -0.1], "area_angstrom2": 79.3, "formula": "Pb32Te36Zn30", "electron_barrier_eV": 1.25, "hole_barrier_eV": 0.71, "interface_energy_J_per_m2": 0.25, "k_mesh": [4, 4, 1], "largest_force_eV_per_angstrom": 0.066, "relaxation_settled": true, "thickest_mixed_layer_angstrom": 0.0, "contact_atoms": 32, "contact_atoms_over_3.6_angstrom_from_the_semiconductors": 24, "structure_from_the_learned_potential": {"lattice_angstrom": [[4.324, 6.115, 0.0], [-8.647, 6.115, 0.0], [-6.166, 0.501, 39.213]], "species": ["Pb", "Pb", "Pb", "Pb", "Pb", "Pb", "Pb", "Pb", "Pb", "Pb", "Te", "Te", "Te", "Te", "Zn", "Zn", "Te", "Te", "Zn", "Te", "Te", "Zn", "Te", "Zn", "Zn", "Te", "Te", "Te", "Zn", "Zn", "Zn", "Te", "Te", "Te", "Zn", "Zn", "Zn", "Te", "Te", "Te", "Zn", "Zn", "Zn", "Te", "Te", "Te", "Zn", "Zn", "Zn", "Te", "Te", "Te", "Zn", "Zn", "Zn", "Te", "Te", "Te", "Zn", "Zn", "Zn", "Zn", "Zn", "Te", "Zn", "Te", "Te", "Zn", "Te", "Te", "Zn", "Zn", "Te", "Te", "Te", "Te", "Pb", "Pb", "Pb", "Pb", "Pb", "Pb", "Pb", "Pb", "Pb", "Pb", "Pb", "Pb", "Pb", "Pb", "Pb", "Pb", "Pb", "Pb", "Pb", "Pb", "Pb", "Pb"], "cartesian_positions_angstrom": [[-4.056, 6.668, -16.138], [1.494, 2.792, -16.025], [-1.666, 10.09, -16.031], [3.842, 6.067, -16.054], [-1.051, 4.989, -16.036], [0.925, 7.776, -15.986], [-4.348, 9.317, -14.374], [0.038, 5.943, -12.551], [-4.32, 5.832, -12.5], [-4.36, 12.18, -12.43], [-2.217, 1.982, -12.177], [-2.17, 7.918, -12.091], [-6.409, 7.982, -12.065], [0.0, 4.6, -9.74], [-2.164, 3.041, -9.738], [-2.17, 9.156, -9.717], [-4.318, 10.729, -9.702], [-4.332, 4.579, -9.688], [2.172, 3.081, -9.686], [2.159, 7.647, -7.581], [-2.164, 7.638, -7.573], [0.003, 6.119, -7.555], [-6.485, 7.647, -7.566], [-4.326, 6.13, -7.536], [-0.002, 0.022, -7.531], [-4.324, 4.586, -5.405], [-4.324, 10.701, -5.405], [0.0, 4.586, -5.405], [-2.162, 9.172, -5.405], [-6.486, 9.172, -5.405], [-2.162, 3.057, -5.405], [-2.162, 7.643, -3.243], [-6.486, 7.643, -3.243], [-2.162, 1.529, -3.243], [-4.324, 6.115, -3.243], [-8.647, 6.115, -3.243], [0.0, 6.115, -3.243], [-4.324, 4.586, -1.081], [-4.324, 10.701, -1.081], [0.0, 4.586, -1.081], [-2.162, 9.172, -1.081], [-6.486, 9.172, -1.081], [-2.162, 3.057, -1.081], [-2.162, 7.643, 1.081], [-6.486, 7.643, 1.081], [-2.162, 1.529, 1.081], [-4.324, 6.115, 1.081], [-8.647, 6.115, 1.081], [0.0, 6.115, 1.081], [-4.324, 4.586, 3.243], [-4.324, 10.701, 3.243], [0.0, 4.586, 3.243], [-2.162, 9.172, 3.243], [-6.486, 9.172, 3.243], [-2.162, 3.057, 3.243], [-2.162, 7.643, 5.405], [-6.486, 7.643, 5.405], [-2.162, 1.529, 5.405], [-4.324, 6.115, 5.405], [-8.647, 6.115, 5.405], [0.0, 6.115, 5.405], [-2.163, 9.192, 7.535], [-2.162, 3.071, 7.539], [-4.322, 4.588, 7.565], [-6.483, 9.175, 7.558], [-0.002, 4.581, 7.572], [-4.326, 10.704, 7.583], [-4.311, 6.132, 9.691], [2.157, 7.628, 9.686], [-2.153, 7.664, 9.7], [-0.004, 6.092, 9.724], [-4.32, 12.206, 9.749], [-6.481, 7.654, 9.742], [-4.25, 4.91, 12.065], [0.001, 4.859, 12.096], [-4.379, 11.142, 12.189], [-2.197, 9.116, 12.422], [-2.146, 2.776, 12.491], [-6.451, 8.989, 12.552], [-2.216, 6.276, 14.398], [1.024, 1.953, 15.995], [3.025, 4.764, 16.01], [0.473, 6.988, 16.038], [-2.645, 9.141, 16.062], [-5.042, 5.792, 15.968], [-1.926, 3.574, 16.095], [-2.291, 6.4, 18.066], [0.563, 4.368, 18.32], [-5.187, 8.377, 18.277], [-4.46, 3.35, 18.304], [-1.548, 1.16, 18.425], [-7.391, 5.491, 18.318], [-1.934, 3.861, 21.122], [0.964, 1.856, 20.904], [-4.797, 5.858, 20.875], [0.183, 6.929, 20.898], [3.151, 4.68, 20.832], [-2.716, 8.98, 20.849]]}, "structure_relaxed_in_r2scan": {"lattice_angstrom": [[4.324, 6.115, 0.0], [-8.647, 6.115, 0.0], [-6.119, 0.574, 39.201]], "species": ["Pb", "Pb", "Pb", "Pb", "Pb", "Pb", "Pb", "Pb", "Pb", "Pb", "Te", "Te", "Te", "Te", "Zn", "Zn", "Te", "Te", "Zn", "Te", "Te", "Zn", "Te", "Zn", "Zn", "Te", "Te", "Te", "Zn", "Zn", "Zn", "Te", "Te", "Te", "Zn", "Zn", "Zn", "Te", "Te", "Te", "Zn", "Zn", "Zn", "Te", "Te", "Te", "Zn", "Zn", "Zn", "Te", "Te", "Te", "Zn", "Zn", "Zn", "Te", "Te", "Te", "Zn", "Zn", "Zn", "Zn", "Zn", "Te", "Zn", "Te", "Te", "Zn", "Te", "Te", "Zn", "Zn", "Te", "Te", "Te", "Te", "Pb", "Pb", "Pb", "Pb", "Pb", "Pb", "Pb", "Pb", "Pb", "Pb", "Pb", "Pb", "Pb", "Pb", "Pb", "Pb", "Pb", "Pb", "Pb", "Pb", "Pb", "Pb"], "cartesian_positions_angstrom": [[-4.168, 6.724, -16.264], [1.395, 2.678, -15.875], [-1.614, 10.107, -15.961], [3.828, 6.163, -15.985], [-1.078, 4.875, -16.11], [0.839, 7.661, -16.041], [-4.39, 9.364, -14.503], [0.075, 5.922, -12.538], [-4.304, 5.838, -12.499], [-4.348, 12.208, -12.451], [-2.206, 2.017, -12.185], [-2.135, 7.903, -12.106], [-6.385, 7.987, -12.042], [0.018, 4.603, -9.717], [-2.158, 3.054, -9.749], [-2.161, 9.136, -9.74], [-4.3, 10.727, -9.699], [-4.332, 4.59, -9.688], [2.189, 3.081, -9.675], [2.168, 7.651, -7.58], [-2.161, 7.638, -7.566], [0.01, 6.125, -7.56], [-6.484, 7.644, -7.551], [-4.325, 6.13, -7.548], [0.002, 0.012, -7.548], [-4.324, 4.586, -5.405], [-4.324, 10.701, -5.405], [0.0, 4.586, -5.405], [-2.162, 9.172, -5.405], [-6.486, 9.172, -5.405], [-2.162, 3.057, -5.405], [-2.162, 7.643, -3.243], [-6.486, 7.643, -3.243], [-2.162, 1.529, -3.243], [-4.324, 6.115, -3.243], [-8.647, 6.115, -3.243], [0.0, 6.115, -3.243], [-4.324, 4.586, -1.081], [-4.324, 10.701, -1.081], [0.0, 4.586, -1.081], [-2.162, 9.172, -1.081], [-6.486, 9.172, -1.081], [-2.162, 3.057, -1.081], [-2.162, 7.643, 1.081], [-6.486, 7.643, 1.081], [-2.162, 1.529, 1.081], [-4.324, 6.115, 1.081], [-8.647, 6.115, 1.081], [0.0, 6.115, 1.081], [-4.324, 4.586, 3.243], [-4.324, 10.701, 3.243], [0.0, 4.586, 3.243], [-2.162, 9.172, 3.243], [-6.486, 9.172, 3.243], [-2.162, 3.057, 3.243], [-2.162, 7.643, 5.405], [-6.486, 7.643, 5.405], [-2.162, 1.529, 5.405], [-4.324, 6.115, 5.405], [-8.647, 6.115, 5.405], [0.0, 6.115, 5.405], [-2.158, 9.177, 7.555], [-2.16, 3.07, 7.547], [-4.321, 4.584, 7.555], [-6.474, 9.178, 7.564], [0.004, 4.577, 7.562], [-4.314, 10.703, 7.58], [-4.293, 6.132, 9.686], [2.163, 7.626, 9.669], [-2.137, 7.664, 9.709], [0.002, 6.072, 9.737], [-4.309, 12.213, 9.754], [-6.463, 7.657, 9.724], [-4.227, 4.888, 12.042], [0.016, 4.86, 12.106], [-4.347, 11.186, 12.202], [-2.19, 9.112, 12.481], [-2.127, 2.76, 12.479], [-6.42, 9.006, 12.536], [-2.355, 6.265, 14.572], [1.008, 2.007, 15.993], [2.946, 4.738, 16.063], [0.492, 6.983, 15.894], [-2.579, 9.188, 16.125], [-5.277, 5.831, 15.798], [-2.006, 3.496, 16.113], [-2.209, 6.46, 18.008], [0.474, 4.27, 18.372], [-5.125, 8.367, 18.29], [-4.448, 3.405, 18.349], [-1.641, 1.02, 18.475], [-7.333, 5.543, 18.408], [-1.904, 4.037, 21.193], [0.95, 1.839, 20.806], [-4.814, 5.856, 20.787], [0.159, 6.919, 20.821], [3.092, 4.572, 20.784], [-2.676, 9.009, 20.719]]}}], "notes_on_the_results": {"notes": ["in cells 1 and 2 the two interfaces together are rich in the semiconductor's anions, as the search could choose among a face's endings and add atoms; a real contact with fewer to draw on could have another barrier", "the search could add or remove atoms at the chemical potentials given, as if from a reservoir, and the interface energy includes what that gained; had the two crystals been their only source, with pure elements left over, the same cells would give 0.60 J/m², or less if those elements reacted in turn", "the calculated gap is 0.2 to 0.4 eV narrower than the measured one"]}, "run_times": ["structure search with the learned potential PET-MAD, 2 runs (77 to 98 atoms): 348 to 435 s each on 16 vCPUs (AMD EPYC).", "r²SCAN relaxation in our DFT code, 2 runs (77 to 98 atoms): 85 to 194 s each on 16 vCPUs (AMD EPYC).", "r²SCAN single point in our DFT code (77 atoms): 343 s on 16 vCPUs (AMD EPYC).", "r²SCAN single point in our DFT code (98 atoms): 517 s on 16 vCPUs (Intel Xeon)."]}